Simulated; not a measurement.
{"formula": "CdAlSbPo", "space_group": "R3m", "property": "relaxed structure and formation energy", "method": {"name": "r²SCAN+rVV10", "program": "our DFT code", "known_error": "On compounds with a large volume per atom in our tests, it missed measured formation enthalpies by 0.06 eV per atom and volumes by 1.7% on average."}, "notes": ["A learned potential took the relaxation's first steps, and DFT finished it. No distortion of lower symmetry was looked for, except any that an order of spins or orbitals brings, so the crystal may be unstable against one.", "The hull is built from a list of measured and predicted phases of these elements, in the same method. Most of those were relaxed by a learned potential and then loosely by DFT, which in a few left the potential's cell as it was.", "Without spin–orbit coupling, which lowers free atoms of Tl, Pb, Bi and Po, the cohesive energy is too high.", "The density takes Po's mass number as 209.", "Our list of phases has no other structure of this formula, so none was compared.", "Nearly all the compounds of Po from which the hull is built are copies of like elements' compounds, so a missing competing phase is likelier than usual.", "Polonium has no stable isotope, so this crystal is radioactive.", "Without spin–orbit coupling, the gap in r²SCAN+rVV10 of a compound of Pb, Bi or Po can be far wider than the real one, as it is in PbTe and Bi₂Te₃.", "With spin–orbit coupling a gap in r²SCAN+rVV10 is usually too narrow, so it needn't be nearer the real one than the gap without."], "caution": "Some of these results are doubtful; see the notes after them.", "values": {"formation_energy_eV_per_atom": -0.228, "energy_above_hull_meV_per_atom": 43, "cohesive_energy_eV_per_atom": 2.81, "band_gap_eV": 0.64, "gap_is_direct": true, "least_direct_gap_eV": 0.64, "density_g_per_cm3": 5.92, "volume_Å3_per_atom": 32.94, "magnetic_order": "none", "formation_energy_with_spin_orbit_eV_per_atom": -0.179, "band_gap_with_spin_orbit_eV": 0.0, "states_at_fermi_level_with_spin_orbit_per_eV_per_atom": 0.001, "dimensions_of_bonding": 3, "is_polar": true, "nearest_neighbours_Å": {"Al–Sb": 2.71, "Al–Po": 2.74, "Cd–Sb": 2.77}, "neighbours": {"Cd": "1 Sb at 2.77 Å and 3 Po at 2.88 Å", "Al": "3 Sb at 2.71 Å and 1 Po at 2.74 Å", "Sb": "3 Al at 2.71 Å and 1 Cd at 2.77 Å", "Po": "1 Al at 2.74 Å and 3 Cd at 2.88 Å"}, "lowest_mixture_of_other_formulas": [{"formula": "AlSb", "space_group": "F-43m", "share_of_atoms": 0.5, "formation_energy_eV_per_atom": -0.238, "structure_is_from": "the Materials Project"}, {"formula": "CdPo", "space_group": "F-43m", "share_of_atoms": 0.5, "formation_energy_eV_per_atom": -0.304}], "energy_above_that_mixture_meV_per_atom": 43}, "structure": {"cell": {"a": 4.49, "c": 22.643}, "sites": [["Cd", "3a", 0, 0, 0], ["Al", "3a", 0, 0, 0.4902], ["Sb", "3a", 0, 0, 0.1224], ["Po", "3a", 0, 0, 0.6113]], "relaxed_in": "r²SCAN+rVV10", "before_relaxation": {"source": "a guess, made by putting other elements into another crystal's structure, with its cell estimated from like compounds, by learned potentials and a fit to DFT's volumes", "space_group": "R3m", "cell": {"a": 4.529, "c": 22.696}, "sites": [["Cd", "3a", 0, 0, 0], ["Al", "3a", 0, 0, 0.4907], ["Sb", "3a", 0, 0, 0.1232], ["Po", "3a", 0, 0, 0.6118]]}}, "notes_on_the_results": {"notes": ["The values with spin–orbit coupling rest on a further run, with no atom moved. All the others leave it out. In our tests on six compounds, our DFT code and VASP differed by 0.01 eV per atom on average in the coupling's effect on the formation energy. The states at the Fermi level that it has with the coupling are averaged over about 0.1 eV, and the mesh of k-points doesn't resolve so few.", "With a gap as narrow as this crystal's, r²SCAN+rVV10 can put the wrong valley lowest, as it does in Ge.", "The formation energy is relative to hcp Cd, fcc Al, rhombohedral Sb and simple cubic Po.", "The relaxed crystal is itself among the listed phases, one built by analogy with a form of CdAlSbTe.", "No moments survive from a start with parallel spins.", "The band gap is direct, at Γ.", "With spin–orbit coupling any gap is at most 0.02 eV."]}, "run_times": {"relaxation_and_ground_state": ["The learned potential PET-MAD, first guess at the structure, which DFT may not use (4 atoms): 13 s on 4 vCPUs (AMD EPYC).", "Our DFT code, r²SCAN+rVV10 single point, 4 runs (4 atoms): from 15 s (108 k-points) to 67 s (64 k-points, spin-polarised) on 4 vCPUs (Intel Xeon), summing to 2.3 min.", "Our DFT code, r²SCAN+rVV10 relaxation (4 atoms, 196 k-points, 7 steps): 66 s on 4 vCPUs (Intel Xeon).", "Our DFT code, r²SCAN+rVV10 single point with band energies, 2 runs (4 atoms, 196 k-points): 18 s (bands at 3 k-points) and 34 s (bands at 98 k-points) on 4 vCPUs (Intel Xeon).", "Our DFT code, r²SCAN+rVV10+SOC single point with band energies (4 atoms, 108 k-points, bands at 8 k-points): 57 s on 4 vCPUs (Intel Xeon).", "Our DFT code, r²SCAN+rVV10+SOC single point with density of states (4 atoms, 1,323 k-points): 76 s on 16 vCPUs (Intel Xeon).", "Together these used 42 vCPU-minutes."]}}